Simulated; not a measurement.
{"formula": "Ag3MnCl6", "space_group": "P2_1/c", "property": "relaxed structure and formation energy", "method": {"name": "r²SCAN+U (U = 1.7 eV on Mn)", "program": "dft", "known_error": "On oxides and halides with a U in our tests, it missed measured formation enthalpies by 0.03 eV per atom and volumes by 1% on average. Its competing phases and elements may have used any of our builds. Put on one zero, their energies agreed within 0.13 meV per atom in nine of ten, but about one magnetic run in fifty ended in another state."}, "notes": ["A learned potential took the relaxation's first steps, and DFT finished it. No distortion of lower symmetry was looked for, except any that an order of spins or orbitals brings, so the crystal may be unstable against one.", "The hull is built from a list of measured and predicted phases of these elements, in the same method. Most of those were relaxed by a learned potential and then loosely by DFT, which in a few left the potential's cell as it was.", "The energies of the metals with a U, and of O₂, F₂ and Cl₂, each have a shift that is fitted to measured formation enthalpies.", "A label such as Ag1 counts that element's sites, in the structure's order.", "The formation energy is relative to fcc Ag, Mn's fitted energy and Cl₂'s fitted energy.", "Our list of phases has no other structure of this formula, so none was compared.", "r²SCAN+U can choose the wrong magnetic order, or give one to a crystal that really has none."], "caution": "Some of these results are doubtful; see the notes after them.", "structure": {"cell": {"a": 6.382, "b": 6.775, "c": 11.914, "beta": 121.31}, "sites": [["Ag", "2a", 0, 0, 0], ["Ag", "4e", 0.2007, 0.0894, 0.7361], ["Mn", "2d", 0.5, 0, 0.5], ["Cl", "4e", 0.1149, 0.188, 0.4328], ["Cl", "4e", 0.2388, 0.6888, 0.4173], ["Cl", "4e", 0.423, 0.0621, 0.2773]], "relaxed_in": "r²SCAN+U (U = 1.7 eV on Mn)", "before_relaxation": {"source": "a calculated one from the Alexandria database", "space_group": "P2_1/c", "cell": {"a": 6.467, "b": 7.177, "c": 11.684, "beta": 117.8}, "sites": [["Ag", "2a", 0, 0, 0], ["Ag", "4e", 0.1751, 0.0774, 0.7349], ["Mn", "2d", 0.5, 0, 0.5], ["Cl", "4e", 0.1871, 0.1965, 0.4374], ["Cl", "4e", 0.1923, 0.7045, 0.4032], ["Cl", "4e", 0.4772, 0.0355, 0.2983]]}}, "values": {"formation_energy_eV_per_atom": -0.891, "energy_above_hull_meV_per_atom": 29, "band_gap_eV": 0.0, "states_at_fermi_level_per_eV_per_atom": 0.27, "unenhanced_sommerfeld_coefficient_mJ_per_K2_per_mol_of_atoms": 0.64, "density_g_per_cm3": 4.46, "volume_Å3_per_atom": 22.0, "magnetic_order": "ferromagnetic", "kind_of_order_is_decided_in_this_method": false, "net_moment_μB_per_formula_unit": 4.03, "dimensions_of_bonding": 3, "is_polar": false, "nearest_neighbours_Å": {"Mn–Cl": 2.47, "Ag–Cl": 2.5}, "neighbours": {"Ag1": "6 Cl (2 at 2.50, 2 at 2.55 and 2 at 3.02 Å) [AgCl₆ octahedron, uneven bonds, angles 83 to 97°]", "Ag2": "6 Cl at 2.67 to 3.07 Å [1 more Cl at 3.43 Å]", "Mn": "6 Cl (2 at 2.47, 2 at 2.50 and 2 at 2.55 Å) [MnCl₆ octahedron]", "Cl1": "3 Ag (1 at 2.50, 1 at 2.72 and 1 at 3.07 Å) and 1 Mn at 2.50 Å", "Cl2": "1 Mn at 2.55 Å and 3 Ag (1 at 2.55, 1 at 2.78 and 1 at 2.85 Å)", "Cl3": "1 Mn at 2.47 Å and 3 Ag (1 at 2.67, 1 at 2.69 and 1 at 3.02 Å)"}, "shortest_distances_of_other_pairs_Å": {"Ag–Ag": 3.68, "Ag–Mn": 3.88}, "lowest_mixture_of_other_formulas": [{"formula": "Ag3Cl4", "space_group": "P-1", "share_of_atoms": 0.7, "formation_energy_eV_per_atom": -0.613, "structure_is_by_analogy": true}, {"formula": "MnCl2", "space_group": "R-3m", "share_of_atoms": 0.3, "formation_energy_eV_per_atom": -1.637, "structure_is_from": "the Materials Project"}], "energy_above_that_mixture_meV_per_atom": 29}, "notes_on_the_results": {"notes": ["The states at the Fermi level are averaged over about 0.1 eV. Its bands overlap so little that this average may be what gives it most of them, so they and the Sommerfeld coefficient are only rough.", "The crystal's relaxation moved far from the starting structure.", "Through its 6 Cl, Ag1 shares edges with 4 Ag, and corners with 4 Ag (Ag–Cl–Ag 102 to 126°) and 6 Mn. Through its 6 Cl, Ag2 shares edges with 4 Ag and 2 Mn, and corners with 4 Ag (Ag–Cl–Ag 102 to 137°) and 2 Mn. Through its 6 Cl, Mn shares edges with 4 Ag, and corners with 10 Ag.", "The magnetic order is undecided, since the lowest states are too close to rank with confidence.", "Occupations of the d shells' natural orbitals, out of 1 for each spin, with U = 1.7 eV on Mn: Mn, majority 1.00 × 3, 0.96, 0.95 and minority 0.12, 0.10, 0.03 × 3.", "The electrons with a U may settle in several states, and this is the lowest that a search found in this cell.", "It has no gap, as the valence and conduction bands overlap, by at least 0.19 eV.", "The crystal comes out as a metal with its U, which suits insulators: a U favours moments, and an order of charges or orbitals that would open a gap can be missed."]}, "run_times": {"relaxation_and_ground_state": ["The learned potential PET-OMat, first guess at the structure, which DFT may not use (20 atoms): 10 s on 4 vCPUs (Intel Xeon).", "r²SCAN+U single point, 4 runs (20 atoms, spin-polarised): from 17 s (12 k-points, light settings) to 2.0 min (24 k-points) on 4 vCPUs (Intel Xeon), summing to 3.6 min.", "r²SCAN+U single point, 24 runs (spin-polarised): from 12 s (20 atoms, 48 k-points, light settings) to 4.0 min (40 atoms, 112 k-points) on 16 vCPUs (Intel Xeon), summing to 19 min.", "r²SCAN+U search for the lowest filling of the orbitals, 2 runs (20 atoms, spin-polarised, light settings): 27 s (6 k-points) and 30 s (8 k-points) on 4 vCPUs (Intel Xeon).", "r²SCAN+U relaxation, 4 runs (20 atoms, spin-polarised): from 32 s (90 k-points, 2 steps) to 2.0 min (40 k-points, 12 steps) on 16 vCPUs (Intel Xeon), summing to 4.5 min.", "r²SCAN+U single point with band energies, 5 runs (20 atoms, 224 k-points, spin-polarised): from 57 s (bands at 10 k-points) to 2.5 min (bands at 168 k-points) on 16 vCPUs (Intel Xeon), summing to 7.4 min.", "Together these used 8.5 vCPU-hours."]}}